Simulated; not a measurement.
{"formula": "NaCa2SbCl8", "space_group": "P2/m", "property": "electric field gradients and quadrupole couplings", "method": {"name": "r²SCAN+rVV10", "program": "dft", "known_error": "In our tests on 74 crystals, 83 quadrupole couplings of various elements lay typically 10% from the measured ones, and within 25% four times in five, though small ones can be far off."}, "notes": ["The gradients are for atoms at rest. Vzz is the tensor's principal value of largest size. A coupling is the size of eQVzz/h, for the isotope's tabulated quadrupole moment Q (Stone, IAEA, INDC(NDS)-0833, 2021). A site's number counts its element's sites in the structure's order.", "Spin–orbit coupling is left out, which can move the gradients at and beside Sb. In our tests it moved some heavy elements' by next to nothing, and Bi's in Bi₂Se₃ by over half.", "The remaining notes are on the crystal's structure and ground state.", "The gap of a halide in r²SCAN+rVV10 is typically 25 to 35% too narrow, by our tests.", "With spin–orbit coupling a gap in r²SCAN+rVV10 is usually too narrow, so it needn't be nearer the real one than the gap without."], "caution": "Some of these results are doubtful; see the notes after them.", "structure": {"cell": {"a": 6.12, "b": 8.231, "c": 6.445, "beta": 90.32}, "sites": [["Na", "1a", 0, 0, 0], ["Ca", "2l", 0.5, 0.2414, 0.5], ["Sb", "1b", 0, 0.5, 0], ["Cl", "2m", 0.2623, 0, 0.3396], ["Cl", "2n", 0.2547, 0.5, 0.3431], ["Cl", "4o", 0.24, 0.2625, 0.8446]], "relaxed_in": "r²SCAN+rVV10", "starting_structure": "a calculated one from the Alexandria database"}, "values": {"sites": {"Na": {"Vzz_1e21_V_per_m2": -0.51, "asymmetry": 0.84, "isotope": "23Na", "quadrupole_coupling_size_MHz": 1.29, "highest_NQR_line_MHz": 0.714}, "Ca": {"Vzz_1e21_V_per_m2": -0.89, "asymmetry": 0.36, "isotope": "43Ca", "quadrupole_coupling_size_MHz": 0.882, "highest_NQR_line_MHz": 0.187}, "Sb": {"Vzz_1e21_V_per_m2": 6.4, "asymmetry": 0.05, "isotope": "121Sb", "quadrupole_coupling_size_MHz": 84.0, "highest_NQR_line_MHz": 25.2}, "Cl1": {"Vzz_1e21_V_per_m2": -3.53, "asymmetry": 0.12, "Vzz_axis": "at 85° to its shortest bond (to Ca)", "isotope": "35Cl", "quadrupole_coupling_size_MHz": 6.98, "highest_NQR_line_MHz": 3.5}, "Cl2": {"Vzz_1e21_V_per_m2": 10.6, "asymmetry": 0.54, "Vzz_axis": "towards a neighbouring Sb", "isotope": "35Cl", "quadrupole_coupling_size_MHz": 21.0, "highest_NQR_line_MHz": 11.0}, "Cl3": {"Vzz_1e21_V_per_m2": 11.1, "asymmetry": 0.4, "Vzz_axis": "towards a neighbouring Sb", "isotope": "35Cl", "quadrupole_coupling_size_MHz": 21.9, "highest_NQR_line_MHz": 11.2}}}, "ground_state": {"method": "r²SCAN+rVV10", "program": "dft", "energy_above_hull_meV_per_atom": 42, "magnetic_order": "none"}, "notes_on_the_results": {"notes": ["By Löwdin's projections, Cl1's p orbital along the axis of Vzz holds 1.90 electrons, and the two across it 1.85 each on average; Cl2's p orbital along the axis of Vzz holds 1.70 electrons, and the two across it 1.90 each on average; Cl3's p orbital along the axis of Vzz holds 1.69 electrons, and the two across it 1.91 each on average. These counts move charge from anions to cations, so they compare only between sites with like neighbours, and to about 0.03 electron. In our tests such counts followed large changes of a gradient, but not always those of about 10%.", "Where the asymmetry is near 1, Vzz's sign and axis say little."]}, "run_times": {"this_property": ["r²SCAN+rVV10 single point with electric field gradients (12 atoms, 108 k-points): 9 s on 16 vCPUs (Intel Xeon).", "r²SCAN+rVV10 single point (12 atoms, 108 k-points): 17 s on 16 vCPUs (Intel Xeon).", "Together these used 6.9 vCPU-minutes."]}}